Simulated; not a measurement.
{"material": "Ni(001) on Al₂O₃(0001) (corundum structure)", "family": "metal films on oxides and halides", "design": {"metal": "Ni(001)", "substrate": "Al2O3(0001)"}, "interface": "Ni(001) on Al₂O₃(0001) (corundum structure)", "metal_structure": "fcc", "model": "A clean film on a clean face, at 0 K. It is strained to a common cell with at least six of its atoms to a layer, and never to a smaller one or a multiple of that, even where the two lattices match, so it usually meets the face at many different sites. The work of adhesion is the work to part them, or twice the metal's surface energy if that is less. The contact angle follows from it by the Young–Dupré equation.", "method": "r²SCAN+rVV10 with PAW at 450 eV, in the DFT code. The learned potential PET-MAD searched for the face's reconstruction and the film's placing, and DFT relaxed the lowest that it found, with the ceramic's lower half held and the film's outer layers rigid. There is no dipole correction. Each material's crystal and surface energy, and an insulator's band edges, were calculated once beforehand, and aren't among this design's timed runs.", "check_against_measurements": {"summary": "The work of adhesion was compared with published wetting, mostly read at second hand (Harding 1970, Ogino 1973, Li 1992, Gladkikh 2015, and others). Nearly all is of liquid drops, whose works were divided by 0.78, the median ratio of the liquids' measured tensions to the calculated surface energies. On 46 pairs, changes were 0.73 J/m² off, against 0.84 for predicting none, but changes of substrate alone were no better than predicting none, and Fe, Co and Ni on silica came out about 1 J/m² too low. So the least change is supported only for a change of metal. A single contact angle, fitted to all pairs, does better, at 0.60. Pairs that reacted in the laboratory were left out, though some are allowed here, such as Ti on MgO. The angle was not scored, and the height and the barrier are unchecked. Three pairs that were found later, on Y₂O₃ and BaTiO₃, were missed by 0.4 to 0.6 J/m², and leave those figures nearly as they are. Only 16 of the listed crystals were compared, so the rest are unchecked, as are films of Sb, Bi and compounds.", "properties": {"work of adhesion": {"bar": "missed, with an error in a change of 0.73 J/m² where at most 0.45 was allowed, and 73% of signs right where 80% were needed", "least_change_taken_as_resolved": "0.8 J/m²"}}, "failed": {"a work of adhesion's change between two substrates": "an error in a change of 0.68 J/m², against a bar of 0.45 and 0.60 for predicting no change"}}, "warnings": ["The pair was screened for reactions by a potential with no spin, which can miss this metal's."], "work_of_adhesion_J_per_m2": 1.73, "work_to_part_J_per_m2": 1.73, "work_to_part_before_sides_relax_J_per_m2": 2.52, "work_to_part_by_PET_MAD_J_per_m2": 1.26, "given_back_as_sides_relax_J_per_m2": {"film": 0.35, "ceramic": 0.44}, "contact_angle_degrees": 114, "metal_surface_energy_J_per_m2": 2.91, "ceramic_surface_energy_mean_of_both_faces_J_per_m2": 2.13, "first_layer_above_highest_ceramic_atom_angstrom": 1.76, "first_layer_to_nearest_ceramic_atom": {"Ni–Al": {"least_angstrom": 2.3, "mean_angstrom": 2.52, "film_atoms": 10, "film_atoms_near_the_least": 8, "near_means_within_angstrom": 0.35}, "Ni–O": {"least_angstrom": 2.13, "mean_angstrom": 2.41, "film_atoms": 10, "film_atoms_near_the_least": 6, "near_means_within_angstrom": 0.35}}, "in_the_top_angstrom_of_a_cell_of_the_bare_face": "1 Al and 3 O", "area_angstrom2": 58.7, "film_principal_strains": [0.0074, -0.0306], "angle_as_laid_between_film_shortest_in_plane_bond_and_face_shortest_repeat_degrees": 0.0, "k_mesh": [5, 2, 1], "electron_barrier_with_HSE06_edges_eV": 4.67, "ceramic_HSE06_gap_on_its_mesh_eV": 8.16, "barrier_range_over_the_middle_atoms_eV": 0.33, "barrier_definition": "The bulk's HSE06 conduction edge, lined up on the electrostatic potential at the slab's middle atoms, less the slab's r²SCAN+rVV10 Fermi level. The range is the span of those atoms' line-ups. That span is between single sites of a thin, relaxed slab, and isn't the mean's error. In 173 test designs the innermost atoms alone moved the mean by at most about 0.25 eV.", "bulk_HSE06_and_r2SCAN_edges_seconds_on_16_CPUs": 27, "structure_relaxed_by_PET_MAD": {"cell_angstrom": [[4.752, 0.0, 0.0], [2.376, 12.346, 0.0], [0.0, 0.0, 25.234]], "elements": ["Al", "Al", "Al", "O", "O", "O", "O", "O", "O", "O", "O", "O", "Al", "Al", "Al", "Al", "Al", "Al", "O", "O", "O", "O", "O", "O", "O", "O", "O", "Al", "Al", "Al", "Al", "Al", "Al", "O", "O", "O", "O", "O", "O", "O", "O", "O", "Al", "Al", "Al", "Al", "Al", "Al", "O", "O", "O", "O", "O", "O", "O", "O", "O", "Al", "Al", "Al", "Ni", "Ni", "Ni", "Ni", "Ni", "Ni", "Ni", "Ni", "Ni", "Ni", "Ni", "Ni", "Ni", "Ni", "Ni", "Ni", "Ni", "Ni", "Ni", "Ni", "Ni", "Ni", "Ni", "Ni", "Ni", "Ni", "Ni", "Ni", "Ni", "Ni", "Ni", "Ni", "Ni", "Ni", "Ni", "Ni", "Ni", "Ni", "Ni", "Ni"], "positions_angstrom": [[4.75, 2.741, 5.5], [2.374, 6.857, 5.5], [4.75, 10.972, 5.5], [3.876, 1.307, 5.658], [1.5, 5.422, 5.658], [3.876, 9.538, 5.658], [1.678, 2.702, 5.659], [4.054, 6.817, 5.659], [6.43, 10.933, 5.659], [1.569, 0.101, 5.658], [3.945, 4.216, 5.658], [6.321, 8.332, 5.658], [7.127, 12.344, 6.536], [2.374, 4.114, 6.536], [4.75, 8.229, 6.536], [2.375, 1.37, 6.803], [4.751, 5.486, 6.803], [2.375, 9.601, 6.803], [5.649, 12.342, 7.804], [0.897, 4.111, 7.804], [3.273, 8.226, 7.804], [3.118, 2.836, 7.804], [5.494, 6.952, 7.804], [3.118, 11.067, 7.804], [0.735, 1.281, 7.804], [3.111, 5.396, 7.804], [5.487, 9.512, 7.804], [4.752, 2.744, 8.661], [2.376, 6.859, 8.661], [4.752, 10.974, 8.661], [-0.004, 0.001, 9.141], [2.38, 4.104, 9.146], [4.75, 8.24, 9.145], [1.463, 2.732, 10.0], [3.86, 6.862, 10.013], [6.222, 10.97, 9.968], [4.029, 4.037, 9.99], [1.648, 8.121, 9.994], [4.0, 12.252, 10.005], [4.025, 1.474, 9.976], [1.648, 5.574, 10.014], [3.985, 9.708, 9.993], [2.389, 1.364, 10.959], [4.76, 5.476, 10.96], [2.359, 9.622, 10.953], [4.754, 2.714, 11.249], [2.386, 6.869, 11.244], [4.74, 10.991, 11.246], [0.855, 1.423, 12.237], [3.252, 5.568, 12.174], [5.621, 9.652, 12.047], [3.101, 0.05, 12.077], [5.448, 4.131, 12.181], [3.081, 8.277, 12.178], [3.16, 2.652, 12.055], [5.569, 6.74, 12.17], [3.192, 10.895, 12.233], [7.068, 12.344, 12.746], [2.4, 4.092, 12.615], [4.785, 8.253, 12.613], [5.674, 1.616, 14.316], [8.013, 1.226, 14.531], [7.766, 3.595, 14.75], [8.133, 5.881, 14.264], [7.709, 8.298, 14.292], [8.035, 10.725, 14.318], [5.328, 4.058, 14.298], [5.749, 6.461, 14.263], [10.147, 8.754, 14.748], [10.381, 11.118, 14.56], [4.41, 0.003, 16.191], [6.732, 0.004, 16.168], [6.682, 2.421, 16.316], [6.661, 5.001, 16.2], [6.698, 7.399, 16.253], [6.75, 9.886, 16.252], [9.126, 2.457, 16.243], [9.073, 4.947, 16.259], [9.038, 7.348, 16.197], [9.057, 9.926, 16.316], [5.517, 1.235, 18.001], [7.893, 1.235, 18.001], [7.893, 3.704, 18.001], [7.893, 6.173, 18.001], [7.893, 8.643, 18.001], [7.893, 11.112, 18.001], [5.517, 3.704, 18.001], [5.517, 6.173, 18.001], [10.269, 8.643, 18.001], [10.269, 11.112, 18.001], [4.329, 0.0, 19.734], [6.705, 0.0, 19.734], [6.705, 2.47, 19.734], [6.705, 4.939, 19.734], [6.705, 7.408, 19.734], [6.705, 9.877, 19.734], [9.081, 2.47, 19.734], [9.081, 4.939, 19.734], [9.081, 7.408, 19.734], [9.081, 9.877, 19.734]]}, "structure_relaxed_by_DFT": {"cell_angstrom": [[4.752, 0.0, 0.0], [2.376, 12.346, 0.0], [0.0, 0.0, 25.234]], "elements": ["Al", "Al", "Al", "O", "O", "O", "O", "O", "O", "O", "O", "O", "Al", "Al", "Al", "Al", "Al", "Al", "O", "O", "O", "O", "O", "O", "O", "O", "O", "Al", "Al", "Al", "Al", "Al", "Al", "O", "O", "O", "O", "O", "O", "O", "O", "O", "Al", "Al", "Al", "Al", "Al", "Al", "O", "O", "O", "O", "O", "O", "O", "O", "O", "Al", "Al", "Al", "Ni", "Ni", "Ni", "Ni", "Ni", "Ni", "Ni", "Ni", "Ni", "Ni", "Ni", "Ni", "Ni", "Ni", "Ni", "Ni", "Ni", "Ni", "Ni", "Ni", "Ni", "Ni", "Ni", "Ni", "Ni", "Ni", "Ni", "Ni", "Ni", "Ni", "Ni", "Ni", "Ni", "Ni", "Ni", "Ni", "Ni", "Ni", "Ni", "Ni"], "positions_angstrom": [[4.75, 2.741, 5.5], [2.374, 6.857, 5.5], [4.75, 10.972, 5.5], [3.876, 1.307, 5.658], [1.5, 5.422, 5.658], [3.876, 9.538, 5.658], [1.678, 2.702, 5.659], [4.054, 6.817, 5.659], [6.43, 10.933, 5.659], [1.569, 0.101, 5.658], [3.945, 4.216, 5.658], [6.321, 8.332, 5.658], [7.127, 12.344, 6.536], [2.374, 4.114, 6.536], [4.75, 8.229, 6.536], [2.375, 1.37, 6.803], [4.751, 5.486, 6.803], [2.375, 9.601, 6.803], [5.649, 12.342, 7.804], [0.897, 4.111, 7.804], [3.273, 8.226, 7.804], [3.118, 2.836, 7.804], [5.494, 6.952, 7.804], [3.118, 11.067, 7.804], [0.735, 1.281, 7.804], [3.111, 5.396, 7.804], [5.487, 9.512, 7.804], [4.752, 2.744, 8.661], [2.376, 6.859, 8.661], [4.752, 10.974, 8.661], [-0.003, 0.0, 9.125], [2.382, 4.107, 9.133], [4.754, 8.238, 9.132], [1.466, 2.734, 9.994], [3.864, 6.861, 10.008], [6.224, 10.974, 9.967], [4.03, 4.033, 9.991], [1.65, 8.122, 9.992], [4.004, 12.251, 9.992], [4.024, 1.47, 9.971], [1.653, 5.574, 10.009], [3.992, 9.706, 9.988], [2.383, 1.364, 10.948], [4.767, 5.476, 10.961], [2.366, 9.62, 10.956], [4.754, 2.717, 11.239], [2.395, 6.868, 11.237], [4.743, 10.985, 11.228], [0.859, 1.414, 12.202], [3.262, 5.562, 12.161], [5.627, 9.661, 12.046], [3.082, 0.046, 12.079], [5.46, 4.128, 12.172], [3.092, 8.278, 12.168], [3.166, 2.636, 12.053], [5.579, 6.741, 12.159], [3.189, 10.894, 12.199], [7.069, 12.342, 12.681], [2.413, 4.086, 12.596], [4.798, 8.254, 12.596], [5.624, 1.575, 14.337], [7.988, 1.234, 14.509], [7.748, 3.621, 14.772], [8.168, 5.887, 14.263], [7.692, 8.345, 14.304], [7.989, 10.768, 14.341], [5.316, 4.011, 14.312], [5.787, 6.454, 14.265], [10.127, 8.727, 14.77], [10.356, 11.11, 14.558], [4.389, 0.008, 16.173], [6.716, 0.004, 16.178], [6.666, 2.42, 16.328], [6.646, 5.013, 16.217], [6.682, 7.409, 16.277], [6.723, 9.9, 16.265], [9.098, 2.445, 16.255], [9.056, 4.939, 16.282], [9.022, 7.336, 16.214], [9.04, 9.926, 16.33], [5.501, 1.236, 18.029], [7.877, 1.236, 18.029], [7.877, 3.705, 18.029], [7.877, 6.174, 18.029], [7.877, 8.644, 18.029], [7.877, 11.113, 18.029], [5.501, 3.705, 18.029], [5.501, 6.174, 18.029], [10.253, 8.644, 18.029], [10.253, 11.113, 18.029], [4.313, 0.001, 19.762], [6.689, 0.001, 19.762], [6.689, 2.471, 19.762], [6.689, 4.94, 19.762], [6.689, 7.409, 19.762], [6.689, 9.878, 19.762], [9.065, 2.471, 19.762], [9.065, 4.94, 19.762], [9.065, 7.409, 19.762], [9.065, 9.878, 19.762]]}, "notes_on_the_results": {"warnings": ["The ceramic's top, from which the height is taken, is at its highest Al, and 0.40 Å above the bare face's. Of the atoms in its outer 1 Å, 3 of 3 Al have risen by 0.32 to 0.40 Å. The rest have kept their heights within 0.1 Å."]}, "run_times": ["search of a film's placings with PET-MAD (100 atoms): 67 s on 16 vCPUs (AMD EPYC).", "r²SCAN+rVV10 relaxation of a slab, 5 runs (40 to 100 atoms): 46 to 771 s each on 16 vCPUs (AMD EPYC).", "r²SCAN+rVV10 levels of a slab (100 atoms): 91 s on 16 vCPUs (AMD EPYC)."]}